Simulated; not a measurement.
{"fragment": "CCHCHCHCCHC", "formula": "C7H4", "face": "Ir(111)", "about": "Part of a network of reactions for the thermal atomic layer deposition of Ir on itself. The slab was cut from the crystal at rev-vdW-DF2's lattice (a = 3.859 Å), and is 11.1 Å thick, with its lowest 67% of atoms held. In rev-vdW-DF2's tests of this slab with Cl, CO and an adatom, a finer k-mesh than the energies' moved an energy of adsorption by up to 0.02 eV (1.0%), a wider cell (where the site was the same) by 0.05 eV (2.3%), and more held layers by 0.06 eV (2.9%), where the percentages are of those energies' mean size.", "method": "Plane-wave PAW DFT. rev-vdW-DF2 made the structures and vibrations, from starts that learned potentials proposed, and r²SCAN+rVV10, optB88-vdW and RPBE are single points on those structures. optB88-vdW is close kin to rev-vdW-DF2, so their agreement shows little, and RPBE has no dispersion, so it binds large fragments too weakly. A star marks what is adsorbed. Each fragment is alone in its cell on a clean face, where a film that grows is crowded and rough. Energies are electronic, with no zero-point energy unless they say so. The slab is Ir96, with its lowest 64 atoms held, in a cell of 1.03 nm² by 30 Å, with a dipole correction. Its k-mesh is 2×2 shifted for structures and 3×3 shifted for energies, which are extrapolated from a Gaussian smearing of 0.2 eV. Each energy had a search for lower electronic states. rev-vdW-DF2's also tested for a magnet, and the other methods have spin only where it found one. Free molecules and solids were relaxed in rev-vdW-DF2 too, in cells and meshes of their own, and each method has one cutoff for them and the slab. Atoms count as bonded within 1.22 times the sum of their covalent radii plus 0.1 Å, and hollows of different stacking aren't told apart. Wavenumbers are with the slab held still, so by the reduced mass the stretch of a bond to one of its atoms is too low, by up to about half where that atom is much the lighter.", "search": "The learned potential PET-MAD relaxed 112 starts, which were made by docking it at random sites. It then tried 96 changes to the lowest. Another learned potential relaxed 144 more starts. DFT relaxed 5 of the proposed structures.", "known_errors": ["Against 9 binding energies of H, O and small molecules on Ru, Rh and Ir, derived from measurements, the mean absolute error was 0.33 eV (29% of the mean size) in rev-vdW-DF2, 0.49 (43%) in r²SCAN+rVV10, 0.33 (29%) in optB88-vdW and 0.29 (25%) in RPBE. In rev-vdW-DF2, all of them were too strong. RPBE's error is mostly that of NH₃ and two alkanes, which it binds too weakly or not at all. In rev-vdW-DF2, 7 differences between them of over 0.2 eV (0.61 on average) were 25% off, and 100% had the right sign. So rev-vdW-DF2 missed our pass mark (0.2 eV and 25%, with differences under 50% off and 85% right in sign). Trends between faces are barely tested. No measured case had a halogen, a precursor or a large ligand, or was on Mo or a compound.", "A random 75 early fragments were searched again, about three times as hard and from another seed. In rev-vdW-DF2 that found a state over 0.1 eV lower (3% of a mean formation energy) in 6 of them, by at most 0.8 eV. The larger ones among them had had about 50 to 65 starts on PET-MAD, where later ones have 112."], "first_starts_that_became_something_else_on_PET-MAD": {"cyclo[C(CHC)CCHCHCH]*": 5, "cyclo[CCH(CHCCHC)CH]*": 2, "CHCCHCHCCHC*": 2, "cyclo[C(CHCHCHC)CCH]*": 2, "others": 7}, "formation_energy_eV": {"reaction": "7 CH4(g) → CCHCHCHCCHC* + 12 H2(g)", "rev-vdW-DF2": 6.51, "r²SCAN+rVV10": 7.07, "optB88-vdW": 6.83, "RPBE": 9.11, "range": "2.60 eV, 35% of their mean size (0.56 eV without RPBE)", "signs": "agree"}, "in_rev-vdW-DF2": {"bonded": "C to 3 Ir (×2); C to 1 Ir (×4); C to 2 Ir", "bonds_to_the_slab_Å": {"C1–Ir(s)": [1.98, 1.99, 2.18], "C2–Ir(s)": [2.2], "C4–Ir(s)": [2.07, 2.21], "C5–Ir(s)": [2.19], "C7–Ir(s)": [2.39], "C9–Ir(s)": [2.17], "C11–Ir(s)": [1.99, 2.0, 2.1]}, "own_bonds_Å": {"C1–C2": 1.44, "C2–C4": 1.44, "C4–C5": 1.46, "C5–C7": 1.42, "C7–C9": 1.47, "C9–C11": 1.43}, "bader_charge_e": -0.85, "bader_charges_e": {"C1": -0.36, "C2": -0.05, "C4": -0.17, "C5": -0.07, "C7": -0.04, "C9": -0.06, "C11": -0.37}, "work_function_eV": {"clean": 5.75, "with_it": 4.61}, "d_band_centre_of_the_bonded_atoms_when_clean_eV": -2.13, "largest_move_of_a_slab_atom_Å": 0.25, "wavenumbers_cm-1": "179 238 298 318 372 417 442 473 499 524 534 572 579 647 787 812 830 846 912 938 1055 1126 1153 1172 1181 1300 1328 1366 1413 3022 3038 3058 3078", "poses_and_their_eV_above_it_on_the_structures_mesh": [["C to 3 Ir (×2); C to 1 Ir (×4); C to 2 Ir", 0.0], ["C to 3 Ir (×2); C to 1 Ir (×3); C to 2 Ir", 0.06], ["C to 3 Ir (×2); C to 1 Ir (×2)", 0.21]], "structure_Å": "C1 0.00 0.00 1.28; C2 -1.08 -0.40 2.13; H3 -0.96 -1.15 2.92; C4 -2.39 0.09 1.75; C5 -3.57 -0.61 2.24; H6 -3.43 -1.53 2.82; C7 -4.85 0.02 2.32; H8 -5.64 -0.54 2.83; C9 -5.11 1.45 2.11; H10 -5.87 1.92 2.75; C11 -4.21 2.22 1.31; Ir(s) -1.49 -1.02 0.06; Ir(s) 1.30 -0.96 0.11; Ir(s) -0.08 1.54 0.04; Ir(s) -2.76 1.42 0.20; Ir(s) -4.31 -1.00 0.22; Ir(s) -5.66 1.42 0.01; Ir(s) -4.22 3.82 0.11"}, "run_times": ["a search for a fragment's poses with the learned potential PET-MAD (107 atoms): 823 s on 16 vCPUs (AMD EPYC).", "relaxations with a learned potential, and not DFT (107 atoms): 8 s on one shared H100.", "rev-vdW-DF2 relaxation of a slab, 6 runs (96 to 107 atoms): 58 to 287 s each on 16 vCPUs (AMD EPYC).", "rev-vdW-DF2 single point on a slab, with a search for lower electronic states, 4 runs (96 to 107 atoms): 37 to 812 s each on 16 vCPUs (AMD EPYC).", "r²SCAN+rVV10 single point on a slab, with a search for lower electronic states, 2 runs (96 to 107 atoms): 276 to 353 s each on 16 vCPUs (AMD EPYC).", "optB88-vdW single point on a slab, with a search for lower electronic states, 2 runs (96 to 107 atoms): 70 to 103 s each on 16 vCPUs (AMD EPYC).", "RPBE single point on a slab, with a search for lower electronic states, 2 runs (96 to 107 atoms): 52 to 101 s each on 16 vCPUs (AMD EPYC).", "rev-vdW-DF2 force constants of an adsorbate by finite differences in the DFT code, 2 runs (107 atoms): 1,036 to 1,560 s each on 16 vCPUs (AMD EPYC)."]}